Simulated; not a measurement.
{"formula": "Rb3Y2PaS6", "space_group": "C2/m", "property": "relaxed structure and formation energy", "method": {"name": "r²SCAN+rVV10", "program": "dft", "known_error": "On compounds of Pa to Cm in our tests, with or without rVV10, it missed over 50 measured formation enthalpies by 0.07 to 0.08 eV per atom and 147 volumes by 2.2% on average. Its competing phases and elements may have used any of our builds. Put on one zero, their energies agreed within 0.13 meV per atom in nine of ten, but about one magnetic run in fifty ended in another state."}, "notes": ["A learned potential took the relaxation's first steps, and DFT finished it. No distortion of lower symmetry was looked for, except any that an order of spins or orbitals brings, so the crystal may be unstable against one.", "The values with spin–orbit coupling rest on a further run, with no atom moved and the spins started along c. All the others leave it out. With Pa to Cm we haven't tested the coupling's effect on the formation energy against measurement, and it can differ much between functionals and between programs.", "The hull is built from a list of measured and predicted phases of these elements, in the same method. Most of those were relaxed by a learned potential and then loosely by DFT, which in a few left the potential's cell as it was.", "In our tests the cohesive energies of 22 transition metals missed by 0.4 eV per atom on average, and a compound carries its elements' errors in proportion.", "In our tests the cohesive energies of Th to Cm missed by up to 1 eV per atom.", "The states at the Fermi level are averaged over about 0.1 eV.", "A label such as Rb1 counts that element's sites, in the structure's order.", "The formation energy is relative to bcc Rb, hcp Y (ferromagnetic in r²SCAN+rVV10, unlike the real metal; the moments lower that metal by about 40 meV per Y atom), tetragonal Pa and orthorhombic S₈.", "Our list of phases has no other structure of this formula, so none was compared.", "Few compounds of Pa have been made, so a missing competing phase is likelier than usual.", "A partly filled 5f shell has several states in r²SCAN, and a calculation can end in one that is up to 0.1 eV per atom above the lowest, with another gap and another ranking of the magnetic orders.", "The moments on protactinium are the spins alone, without the orbital moment, which opposes the spin and is usually as large or larger. The real moments on protactinium, and their order, may be quite different, or they may vanish.", "Protactinium has no stable isotope, so this crystal is radioactive.", "r²SCAN puts the filled 5f levels of protactinium too high and the empty ones too low, which can close a gap.", "r²SCAN+rVV10 can give a metal moments that are too large, or that the real one lacks, and can choose the wrong order."], "structure": {"cell": {"a": 7.013, "b": 12.146, "c": 7.979, "beta": 107.04}, "sites": [["Rb", "2a", 0, 0, 0], ["Rb", "4g", 0, 0.3326, 0], ["Y", "4h", 0, 0.1665, 0.5], ["Pa", "2d", 0, 0.5, 0.5], ["S", "4i", 0.2325, 0, 0.6968], ["S", "8j", 0.2321, 0.3334, 0.6964]], "relaxed_in": "r²SCAN+rVV10", "before_relaxation": {"source": "a calculated one from the Alexandria database", "space_group": "C2/m", "cell": {"a": 7.06, "b": 12.227, "c": 8.069, "beta": 106.95}, "sites": [["Rb", "2a", 0, 0, 0], ["Rb", "4g", 0, 0.3317, 0], ["Y", "4h", 0, 0.1665, 0.5], ["Pa", "2d", 0, 0.5, 0.5], ["S", "4i", 0.2344, 0, 0.6944], ["S", "8j", 0.2299, 0.3348, 0.694]]}}, "values": {"formation_energy_eV_per_atom": -2.007, "energy_above_hull_meV_per_atom": 35, "cohesive_energy_eV_per_atom": 5.05, "band_gap_eV": 0.0, "states_at_fermi_level_per_eV_per_atom": 0.5, "unenhanced_sommerfeld_coefficient_mJ_per_K2_per_mol_of_atoms": 1.17, "density_g_per_cm3": 4.38, "volume_Å3_per_atom": 27.08, "magnetic_order": "antiferromagnetic", "kind_of_order_is_decided_in_this_method": true, "net_moment_μB_per_formula_unit": 0.0, "formation_energy_with_spin_orbit_eV_per_atom": -2.006, "band_gap_with_spin_orbit_eV": 0.0, "states_at_fermi_level_with_spin_orbit_per_eV_per_atom": 0.54, "dimensions_of_bonding": 3, "is_polar": false, "nearest_neighbours_Å": {"Pa–S": 2.78, "Y–S": 2.78, "Rb–S": 3.29}, "neighbours": {"Rb1": "6 S at 3.29 Å [RbS₆ octahedron, angles 76 to 104°]", "Rb2": "6 S at 3.29 Å [RbS₆ octahedron, angles 76 to 104°]", "Y": "6 S at 2.78 Å [YS₆ octahedron, angles 86 to 94°]", "Pa": "6 S at 2.78 Å [PaS₆ octahedron, angles 86 to 94°]", "S1": "1 Pa at 2.78 Å, 2 Y at 2.78 Å and 3 Rb at 3.29 Å", "S2": "1 Pa at 2.78 Å, 2 Y at 2.78 Å and 3 Rb at 3.29 Å"}, "lowest_mixture_of_other_formulas": [{"formula": "RbYS2", "space_group": "R-3m", "share_of_atoms": 0.667, "formation_energy_eV_per_atom": -2.182, "structure_is_from": "the Materials Project"}, {"formula": "Rb2PaS3", "space_group": "C2/m", "share_of_atoms": 0.25, "formation_energy_eV_per_atom": -1.767, "structure_is_from": "Alexandria"}, {"formula": "PaS", "space_group": "Fm-3m", "share_of_atoms": 0.083, "formation_energy_eV_per_atom": -1.753, "structure_is_by_analogy": true}], "energy_above_that_mixture_meV_per_atom": 35}, "notes_on_the_results": {"notes": ["Through its 6 S, Y shares edges with 3 Y and 3 Pa. Through its 6 S, Pa shares edges with 6 Y. That count leaves out Rb."]}, "run_times": {"relaxation_and_ground_state": ["The learned potential PET-MAD, first guess at the structure, which DFT may not use (12 atoms): 11 s on 4 vCPUs (AMD EPYC).", "r²SCAN+rVV10 single point (12 atoms, 30 k-points, spin-polarised): 22 s on 4 vCPUs (Intel Xeon).", "r²SCAN+rVV10 single point, 12 runs: from 8 s (12 atoms, 180 k-points, light settings) to 73 s (24 atoms, 147 k-points, spin-polarised) on 16 vCPUs (Intel Xeon), summing to 7.3 min.", "r²SCAN+rVV10 relaxation (12 atoms, 108 k-points, spin-polarised, 4 steps): 36 s on 16 vCPUs (Intel Xeon).", "r²SCAN+rVV10 single point with band energies (24 atoms, 147 k-points, bands at 129 k-points, spin-polarised): 4.7 min on 16 vCPUs (Intel Xeon).", "r²SCAN+rVV10 single point with density of states (24 atoms, 30 k-points, 240-point k-mesh for the density of states, spin-polarised): 82 s on 16 vCPUs (Intel Xeon).", "r²SCAN+rVV10+SOC single point with density of states (24 atoms, 30 k-points, 240-point k-mesh for the density of states): 2.0 min on 16 vCPUs (Intel Xeon).", "Together these used 4.3 vCPU-hours."]}}